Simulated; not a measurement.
{"formula": "Cs4TlNp3O12", "space_group": "I4/mmm", "property": "relaxed structure and formation energy", "method": {"name": "r²SCAN+U (U = 1 eV on Np)", "program": "dft", "known_error": "On 18 oxides and halides of Np and Pu in our tests, each left out of the fit of its elements' energies, it missed measured formation enthalpies by 0.04 eV per atom on average, but, partly against estimated enthalpies, it put some halides 0.05 to 0.27 too low."}, "notes": ["A learned potential took the relaxation's first steps, and DFT finished it. No distortion of lower symmetry was looked for, except any that an order of spins or orbitals brings, so the crystal may be unstable against one.", "The values with spin–orbit coupling rest on a further run, with no atom moved and the spins started along c. All the others leave it out.", "The hull is built from a list of measured and predicted phases of these elements, in the same method. Most of those were relaxed by a learned potential and then loosely by DFT, which in a few left the potential's cell as it was.", "The energies of the metals with a U, and of O₂, F₂ and Cl₂, each have a shift that is fitted to measured formation enthalpies.", "A label such as Np1 counts that element's sites, in the structure's order.", "The formation energy is relative to bcc Cs, hcp Tl, Np's fitted energy and O₂'s fitted energy.", "Our list of phases has no other structure of this formula, so none was compared.", "The moments on neptunium are the spins alone, without the orbital moment, which opposes the spin and is usually as large or larger. The real moments on neptunium, and their order, may be quite different, or they may vanish.", "Neptunium has no stable isotope, so this crystal is radioactive.", "The formation energy isn't corrected for spin–orbit coupling.", "In our tests on NpO₂ and PuO₂, the gap in r²SCAN+U was 0.9 to 1.4 eV too narrow (against the measured gaps in McCleskey et al., J. Appl. Phys. 113, 013515, 2013).", "With spin–orbit coupling a gap in r²SCAN+U is usually too narrow, so it needn't be nearer the real one than the gap without.", "r²SCAN+U can choose the wrong magnetic order, or give one to a crystal that really has none.", "With a U, an order of the f orbitals can distort a crystal far more than it really does."], "caution": "Some of these results are doubtful; see the notes after them.", "structure": {"cell": {"a": 8.99, "c": 8.946}, "sites": [["Cs", "8f", 0.25, 0.25, 0.25], ["Tl", "2a", 0, 0, 0], ["Np", "2b", 0, 0, 0.5], ["Np", "4c", 0, 0.5, 0], ["O", "4d", 0, 0.5, 0.25], ["O", "4e", 0, 0, 0.294], ["O", "8i", 0.2961, 0, 0], ["O", "8j", 0.2598, 0.5, 0]], "relaxed_in": "r²SCAN+U (U = 1 eV on Np)", "before_relaxation": {"source": "a calculated one from the Alexandria database", "space_group": "Im-3m", "cell": {"a": 9.05}, "sites": [["Cs", "8c", 0.25, 0.25, 0.25], ["Tl", "2a", 0, 0, 0], ["Np", "6b", 0, 0.5, 0.5], ["O", "12d", 0.25, 0, 0.5], ["O", "12e", 0.2941, 0, 0]]}}, "values": {"formation_energy_eV_per_atom": -2.493, "energy_above_hull_meV_per_atom": 47, "band_gap_eV": 1.42, "gap_is_direct": false, "least_direct_gap_eV": 1.44, "density_g_per_cm3": 7.53, "volume_Å3_per_atom": 18.08, "magnetic_order": "antiferromagnetic", "kind_of_order_is_decided_in_this_method": true, "net_moment_μB_per_formula_unit": 0.0, "band_gap_with_spin_orbit_eV": 1.0, "dimensions_of_bonding": 3, "is_polar": false, "nearest_neighbours_Å": {"Np–O": 1.83, "Tl–O": 2.63, "Cs–O": 3.17}, "neighbours": {"Cs": "12 O (4 at 3.17, 2 at 3.18 and 6 at 3.20 Å) [CsO₁₂ cuboctahedron]", "Tl": "6 O (2 at 2.63 and 4 at 2.66 Å) [TlO₆ octahedron]", "Np1": "6 O (2 at 1.84 and 4 at 2.16 Å, the nearest two 180° apart) [NpO₆ octahedron, uneven bonds]", "Np2": "6 O (2 at 1.83, 2 at 2.24 and 2 at 2.34 Å, the nearest two 180° apart) [NpO₆ octahedron, uneven bonds]", "O1 and O4": "2 Np at 2.16 to 2.34 Å (180° apart) and 4 Cs at 3.17 to 3.18 Å", "O2 and O3": "1 Np at 1.83 to 1.84 Å, 1 Tl at 2.63 to 2.66 Å and 4 Cs at 3.20 Å"}, "shortest_distances_of_other_pairs_Å": {"Cs–Tl": 3.89, "Cs–Np": 3.89}, "lowest_mixture_of_other_formulas": [{"formula": "Cs2NpO4", "space_group": "I4/mmm", "share_of_atoms": 0.438, "formation_energy_eV_per_atom": -2.649, "structure_is_from": "the Materials Project"}, {"formula": "Cs2Np2O7", "space_group": "C2/m", "share_of_atoms": 0.412, "formation_energy_eV_per_atom": -2.774, "structure_is_by_analogy": true}, {"formula": "Tl2NpO4", "space_group": "I4/mmm", "share_of_atoms": 0.087, "formation_energy_eV_per_atom": -2.077, "structure_is_by_analogy": true}, {"formula": "Tl2O3", "space_group": "Ia-3", "share_of_atoms": 0.062, "formation_energy_eV_per_atom": -0.872, "structure_is_from": "the Materials Project"}], "energy_above_that_mixture_meV_per_atom": 47}, "notes_on_the_results": {"notes": ["The crystal's relaxation began in space group Im-3m with 20 atoms in the primitive cell, and didn't keep that symmetry.", "Through its 6 O, Tl shares corners with 6 Np. Through its 6 O, each Np shares corners with 2 Tl and 4 Np (Np–O–Np 180°). That count leaves out Cs.", "Occupations of the f shells' natural orbitals, out of 1 for each spin, with U = 1 eV on Np: Np2, majority 1.00, 0.57, 0.29, 0.25, 0.16, 0.15, 0.08 and minority 0.51, 0.22, 0.20, 0.13, 0.12, 0.08, 0.00; Np1, 0.56, 0.31, 0.30, 0.23 × 2, 0.19, 0.00 in both spins. These 5f orbitals are found without spin–orbit coupling, which would mix them, so the real states are combinations of them.", "The electrons with a U may settle in several states, and this is the lowest that a search found in this cell. The orbitals with a U have less symmetry than the starting structure, and the atoms were free to follow.", "The band gap is indirect, from the zone-boundary point k = (0.5, 0.5, 0) to the zone-boundary point k = (1, 0, 0). The least direct gap lies at the zone-boundary point k = (0.5, 0.5, 0). Here k is in the reciprocal axes of the conventional cell."]}, "run_times": {"relaxation_and_ground_state": ["The learned potential PET-OMat, first guess at the structure, which DFT may not use (20 atoms): 6 s on 4 vCPUs (AMD EPYC).", "r²SCAN+U single point, 16 runs: from 34 s (20 atoms, 3×3×3 k-mesh, spin-polarised) to 3.7 min (40 atoms, 16 k-points, spin-polarised, light settings) on 4 vCPUs (Intel Xeon), summing to 25 min.", "r²SCAN+U single point, 6 runs (spin-polarised): from 24 s (40 atoms, 16 k-points, light settings) to 76 s (20 atoms, 5×5×5 k-mesh) on 16 vCPUs, summing to 4.3 min.", "r²SCAN+U search for the lowest filling of the orbitals, 3 runs (20 atoms, 2×2×2 k-mesh, spin-polarised, light settings): 62 s to 5.5 min each on 4 vCPUs (Intel Xeon), summing to 11 min.", "r²SCAN+U relaxation, 2 runs (20 atoms, 4×4×4 k-mesh, spin-polarised): 3.4 min (8 steps) and 3.6 min (9 steps) on 16 vCPUs (Intel Xeon).", "r²SCAN+U single point with band energies, 3 runs (20 atoms, spin-polarised): from 14 s (3×3×3 k-mesh, bands at 11 k-points) to 62 s (5×5×5 k-mesh, bands at 57 k-points) on 16 vCPUs, summing to 1.7 min.", "r²SCAN+U+SOC single point with band energies, 2 runs (20 atoms, 3×3×3 k-mesh): 1.7 min (bands at 11 k-points) and 18 min (with a search for the band edges over many further k-points) on 16 vCPUs.", "Together these used 11 vCPU-hours."]}}